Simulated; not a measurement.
{"material": "amorphous SiO₂/largely crystalline HfO₂ with an oxide layer of Ge, at 10.9×10¹⁴ cations/cm²", "family": "thinner and thicker dipole layers between amorphous silica and largely crystalline hafnia", "design": {"dopant": "Ge", "codopant": null, "share": 50, "cations": 12}, "added_cations_1e14_per_cm2": {"Ge": 10.88}, "method": "Learned potentials made this structure. NEP89 quenched the two films, and PET-MAD relaxed them, and then, with every mass set to 25 u, melted the middle of the stack at 5000 K, held it at 3200 K for 4.5 ps, cooled it to 1400 K in 9 ps and then to 100 K, and relaxed it. r²SCAN at 500 eV (PAW, Γ point, dipole correction) then relaxed it for up to 12 steps, towards 0.12 eV/Å. Atoms tagged 0 stayed where the potentials put them, and those tagged 2 moved as one body. The undoped stacks' and crystalline oxides' values were calculated beforehand in the DFT code, with the same PAW files. A threshold shift is the vacuum step of a blank, which is the same stack with a layer of HfO₂, less this stack's. The blank's layer has as many cations as this one. What HSE06 adds to the blank is taken from a blank with eight. No cell was tested for whether bonds still join the silica to the hafnia.", "check_against_measurements": "At this dose the method failed its check. With La, Al and Y, mean shifts from the blank were 0.37 V off, where predicting no shift gives 0.29, though the three came out in the measured order. From the stack with no layer, which wasn't the check's zero, they were 0.20 V off. The measured values were interpolated or scaled from other doses, and the other elements and quantities are unchecked at this one. No measured shift was compared for Ge.", "limits": "There is no silicon channel, gate metal or fixed charge, and the layer was put at the interface by hand. The potentials have no explicit long-range electrostatics. PET-MAD's energies favour large dipoles more than r²SCAN's do, so it probably exaggerates differences between layers. The slab's free faces can set its gap. The melt's height is fixed by an assumed volume for each oxide, which the added thickness mostly repeats.", "note": "This is one small glass. Its step scatters from glass to glass by 0.6 to 1.2 V, depending on the layer, so only the mean of many is a prediction. A state's shares are as the DFT code divides it among the atoms, and another division would give other shares.", "zero_of_the_shifts": "The blank only adds HfO₂ to HfO₂, which should shift nothing, yet its vacuum step lies 0.41 ± 0.05 V from that of the stack with no layer, for an unknown cause. So the zero of these shifts is unsure by about that much, and those from the blank were mostly more negative than the measured ones. This layer's mean shift is negative from the blank and positive from the stack with no layer, so the calculation doesn't show which way it moves a threshold.", "threshold_shift_of_all_cells_V": {"mean": -0.323, "standard_error": 0.074, "cells": 127, "mean_from_the_stack_with_no_layer": 0.088}, "r2SCAN": {"vacuum_step_hafnia_less_silica_eV": -2.119, "slab_gap_eV": 4.093, "highest_filled_state_shares": {"O": 0.96, "Si": 0.0, "Hf": 0.02, "Ge": 0.02}, "lowest_empty_state_shares": {"O": 0.51, "Si": 0.0, "Hf": 0.39, "Ge": 0.1}, "threshold_shift_V": 0.259, "largest_force_left_eV_per_angstrom": 0.099, "dopants": {"Ge": {"effective_coordination_number": 4.26, "oxygen_bond_angstrom": 1.778, "share_of_its_oxygens_on_Si": 0.25, "share_of_its_oxygens_on_Hf": 0.55}}, "Si_O_Si_bridges": 43, "oxygens_on_one_Si": 10, "O_O_bonds": 0}, "structure_from_the_learned_potentials": {"cell_angstrom": [10.5, 10.5, 30.0], "elements": "O Si O O O O Si O O O Si O O Si O O Si Si Si O O Si O O O Si Si O Si O O O Si O O Si Si O O Si O Si O Si O O O O Si Si O O Si O O Si O O Si O O O O O O O Si O O O Si O O O Hf O O O O O Hf O O Hf O O Hf O O O Hf O O O Hf O O O Hf O Hf O O O O O O O O O O O Hf O O Hf Hf Hf O O Hf O O Hf Hf Hf Hf Hf Hf Hf O O O Hf Hf Hf O O O O O O Hf O O Ge O O O O O Ge Ge O O O O O O O O Ge O O O O Ge O Ge O Ge Ge Ge O O Ge O O Ge Ge", "tags": "010010001011001101110100101100110100100110001000000100100001011101101111112212221112112212212112212111222112122222112122222121222111111121111212111111111111111111111111111111111111", "positions_angstrom": [[7.891, 5.193, 6.142], [9.326, 1.847, 10.198], [6.822, 0.282, 7.872], [1.609, 0.13, 7.822], [0.988, 9.033, 11.415], [0.536, 1.276, 5.701], [8.693, 3.921, 6.806], [8.406, 7.182, 7.843], [3.576, 9.36, 11.726], [0.491, 7.145, 7.736], [8.847, 4.7, 9.917], [7.809, 1.718, 9.685], [2.058, 3.404, 5.192], [9.74, 7.282, 8.782], [9.694, 6.106, 9.926], [7.073, 8.928, 9.742], [4.563, 2.6, 8.081], [2.452, 8.378, 11.13], [3.256, 5.606, 11.724], [4.404, 6.121, 16.339], [5.439, 8.671, 7.575], [10.001, 9.467, 10.95], [3.94, 5.146, 5.053], [1.858, 6.798, 5.462], [2.98, 5.458, 10.074], [4.308, 0.776, 5.752], [5.215, 7.415, 15.795], [3.21, 9.554, 17.548], [6.03, 9.64, 8.726], [7.02, 7.79, 5.669], [6.178, 9.95, 11.983], [1.234, 2.158, 14.01], [7.302, 1.797, 8.138], [9.848, 8.749, 9.488], [4.41, 7.724, 5.307], [0.564, 7.515, 6.139], [7.189, 8.81, 11.366], [9.622, 7.086, 5.511], [4.414, 2.258, 5.003], [3.126, 2.072, 10.698], [9.828, 0.606, 11.112], [1.221, 1.483, 8.624], [6.127, 2.892, 8.178], [3.434, 6.524, 5.789], [4.102, 8.349, 15.098], [3.928, 3.719, 7.126], [5.436, 10.142, 5.394], [4.317, 1.161, 7.344], [8.194, 6.815, 6.263], [3.628, 3.622, 5.537], [8.135, 2.38, 6.854], [2.714, 4.81, 13.057], [0.884, 2.815, 6.121], [3.536, 6.479, 7.399], [10.152, 1.614, 8.841], [1.424, 10.497, 6.2], [8.848, 4.271, 8.367], [2.868, 0.084, 5.464], [5.616, 8.594, 5.958], [9.493, 3.396, 10.69], [0.703, 9.109, 5.882], [6.703, 7.337, 11.785], [2.07, 1.122, 9.941], [4.916, 10.312, 9.69], [10.112, 3.799, 6.033], [3.97, 2.801, 9.55], [3.597, 6.608, 9.037], [1.507, 2.741, 7.637], [5.204, 6.627, 9.411], [8.732, 8.957, 11.836], [4.751, 10.356, 11.314], [2.826, 7.971, 9.577], [4.857, 6.357, 19.238], [8.991, 8.968, 20.625], [10.104, 0.671, 23.467], [8.357, 10.054, 23.18], [10.021, 1.048, 21.416], [6.605, 9.732, 24.992], [8.355, 7.331, 22.988], [8.352, 2.081, 22.981], [8.263, 7.148, 20.881], [6.717, 2.758, 19.614], [10.094, 6.413, 21.303], [4.853, 8.585, 24.57], [7.528, 4.72, 17.004], [0.422, 4.551, 15.688], [1.353, 8.587, 24.573], [1.353, 4.808, 23.183], [5.016, 4.153, 20.534], [4.853, 10.055, 23.178], [8.353, 3.332, 24.567], [6.75, 0.854, 21.318], [8.354, 4.806, 23.181], [2.881, 3.023, 20.126], [10.005, 1.05, 17.938], [3.105, 2.04, 24.937], [3.108, 7.291, 24.945], [6.389, 6.833, 14.846], [6.604, 5.92, 23.472], [3.042, 0.875, 21.31], [6.586, 1.255, 18.268], [6.55, 6.058, 21.32], [4.851, 4.807, 23.182], [6.6, 7.292, 24.94], [6.603, 2.04, 24.935], [10.311, 3.637, 21.32], [10.347, 2.843, 19.126], [4.85, 7.332, 22.985], [3.277, 8.64, 20.586], [4.851, 2.081, 22.981], [10.1, 2.038, 24.94], [1.353, 10.056, 23.18], [3.103, 0.671, 23.466], [1.35, 7.334, 22.991], [3.245, 6.172, 21.326], [8.586, 2.472, 20.843], [8.355, 8.584, 24.571], [2.977, 10.198, 19.354], [3.102, 9.733, 24.993], [1.35, 2.083, 22.983], [4.852, 3.332, 24.567], [10.105, 9.731, 24.996], [10.101, 7.289, 24.949], [10.497, 7.599, 17.578], [10.103, 5.922, 23.475], [1.18, 2.064, 20.816], [1.352, 3.334, 24.569], [6.605, 0.669, 23.465], [3.102, 5.922, 23.474], [6.464, 4.926, 19.242], [1.368, 7.915, 16.194], [8.39, 4.561, 20.062], [4.95, 4.068, 17.956], [3.358, 4.87, 19.438], [4.922, 7.467, 20.899], [4.704, 2.202, 20.786], [6.603, 4.48, 24.995], [7.479, 6.99, 18.981], [9.19, 9.216, 17.874], [10.064, 5.845, 18.392], [4.669, 0.947, 19.181], [10.103, 4.479, 24.997], [1.483, 7.19, 20.839], [3.101, 4.48, 24.997], [8.533, 7.312, 16.552], [2.728, 8.982, 15.97], [8.353, 2.069, 17.3], [1.198, 0.626, 19.241], [3.263, 3.6, 15.553], [6.076, 1.813, 16.469], [8.594, 2.902, 14.798], [4.688, 4.392, 16.213], [1.207, 1.063, 15.36], [1.422, 5.316, 20.068], [4.858, 5.339, 11.874], [8.726, 5.646, 14.395], [2.077, 3.043, 11.404], [2.622, 7.059, 12.042], [1.091, 8.146, 19.163], [6.781, 9.74, 18.77], [2.41, 10.396, 14.973], [1.785, 3.822, 16.483], [10.333, 0.297, 16.08], [2.272, 4.801, 17.775], [6.038, 4.033, 15.141], [1.311, 2.135, 16.837], [9.691, 4.221, 14.467], [5.998, 8.278, 16.934], [7.32, 3.038, 16.032], [4.177, 1.334, 11.684], [7.582, 9.977, 20.436], [1.561, 3.523, 12.967], [7.674, 6.012, 15.704], [7.347, 4.933, 10.475], [10.478, 4.232, 12.93], [10.226, 4.676, 19.73], [6.537, 8.652, 21.12], [8.466, 0.888, 19.455], [6.057, 6.039, 10.834], [7.554, 8.342, 17.776]]}, "structure_after_r2SCAN": {"cell_angstrom": [10.5, 10.5, 30.0], "elements": "O Si O O O O Si O O O Si O O Si O O Si Si Si O O Si O O O Si Si O Si O O O Si O O Si Si O O Si O Si O Si O O O O Si Si O O Si O O Si O O Si O O O O O O O Si O O O Si O O O Hf O O O O O Hf O O Hf O O Hf O O O Hf O O O Hf O O O Hf O Hf O O O O O O O O O O O Hf O O Hf Hf Hf O O Hf O O Hf Hf Hf Hf Hf Hf Hf O O O Hf Hf Hf O O O O O O Hf O O Ge O O O O O Ge Ge O O O O O O O O Ge O O O O Ge O Ge O Ge Ge Ge O O Ge O O Ge Ge", "tags": "010010001011001101110100101100110100100110001000000100100001011101101111112212221112112212212112212111222112122222112122222121222111111121111212111111111111111111111111111111111111", "positions_angstrom": [[7.891, 5.193, 6.142], [9.34, 1.86, 10.2], [6.822, 0.282, 7.872], [1.609, 0.13, 7.822], [0.988, 9.005, 11.398], [0.536, 1.276, 5.701], [8.693, 3.921, 6.806], [8.406, 7.182, 7.843], [3.554, 9.452, 11.712], [0.491, 7.145, 7.736], [8.888, 4.704, 9.914], [7.821, 1.749, 9.684], [2.058, 3.404, 5.192], [9.74, 7.282, 8.782], [9.742, 6.103, 9.918], [7.069, 8.934, 9.748], [4.563, 2.6, 8.081], [2.482, 8.413, 11.123], [3.363, 5.67, 11.715], [4.749, 6.996, 16.674], [5.439, 8.671, 7.575], [10.003, 9.466, 10.945], [3.94, 5.146, 5.053], [1.858, 6.798, 5.462], [3.023, 5.483, 10.087], [4.308, 0.776, 5.752], [5.58, 8.293, 16.171], [3.54, 10.482, 17.979], [6.03, 9.64, 8.726], [7.02, 7.79, 5.669], [6.171, 10.006, 11.972], [1.146, 2.705, 14.283], [7.302, 1.797, 8.138], [9.828, 8.75, 9.485], [4.41, 7.724, 5.307], [0.564, 7.515, 6.139], [7.182, 8.856, 11.375], [9.622, 7.086, 5.511], [4.414, 2.258, 5.003], [3.074, 2.131, 10.726], [9.837, 0.605, 11.099], [1.221, 1.483, 8.624], [6.127, 2.892, 8.178], [3.434, 6.524, 5.789], [4.472, 9.262, 15.51], [3.928, 3.719, 7.126], [5.436, 10.142, 5.394], [4.317, 1.161, 7.344], [8.194, 6.815, 6.263], [3.628, 3.622, 5.537], [8.135, 2.38, 6.854], [2.858, 4.813, 12.998], [0.884, 2.815, 6.121], [3.536, 6.479, 7.399], [10.152, 1.626, 8.836], [1.424, 10.497, 6.2], [8.848, 4.271, 8.367], [2.868, 0.084, 5.464], [5.616, 8.594, 5.958], [9.53, 3.407, 10.717], [0.703, 9.109, 5.882], [6.696, 7.384, 11.793], [2.058, 1.149, 9.951], [4.924, 10.34, 9.681], [10.112, 3.799, 6.033], [3.916, 2.83, 9.542], [3.628, 6.623, 9.029], [1.507, 2.741, 7.637], [5.24, 6.636, 9.382], [8.729, 8.984, 11.839], [4.747, 10.429, 11.3], [2.868, 7.989, 9.578], [5.152, 7.315, 19.636], [9.26, 9.969, 21.075], [10.402, 1.688, 23.884], [8.654, 11.071, 23.597], [10.336, 2.05, 21.826], [6.902, 10.749, 25.409], [8.653, 8.348, 23.405], [8.65, 3.098, 23.398], [8.575, 8.144, 21.3], [7.033, 3.744, 20.042], [10.404, 7.425, 21.739], [5.151, 9.602, 24.986], [7.936, 5.648, 17.342], [0.901, 5.402, 15.726], [1.651, 9.604, 24.99], [1.65, 5.825, 23.6], [5.302, 5.136, 20.93], [5.151, 11.072, 23.595], [8.651, 4.349, 24.984], [7.023, 1.836, 21.735], [8.652, 5.823, 23.598], [3.192, 4.006, 20.524], [10.302, 1.933, 18.37], [3.403, 3.057, 25.354], [3.406, 8.308, 25.362], [6.774, 7.75, 15.217], [6.902, 6.937, 23.889], [3.352, 1.868, 21.726], [6.895, 2.237, 18.681], [6.858, 7.043, 21.729], [5.149, 5.824, 23.598], [6.898, 8.309, 25.357], [6.9, 3.057, 25.352], [10.645, 4.627, 21.677], [10.676, 3.782, 19.497], [5.148, 8.349, 23.402], [3.568, 9.614, 20.965], [5.149, 3.098, 23.398], [10.398, 3.056, 25.357], [1.651, 11.073, 23.597], [3.401, 1.688, 23.883], [1.648, 8.351, 23.408], [3.531, 7.15, 21.745], [8.908, 3.466, 21.258], [8.653, 9.601, 24.988], [3.306, 11.192, 19.759], [3.4, 10.75, 25.41], [1.648, 3.1, 23.4], [5.15, 4.349, 24.984], [10.403, 10.748, 25.413], [10.399, 8.306, 25.366], [10.813, 8.545, 17.95], [10.401, 6.939, 23.892], [1.497, 3.05, 21.216], [1.65, 4.351, 24.986], [6.903, 1.686, 23.882], [3.4, 6.939, 23.89], [6.774, 5.895, 19.659], [1.759, 8.793, 16.633], [8.726, 5.529, 20.428], [5.3, 5.023, 18.343], [3.65, 5.813, 19.752], [5.193, 8.419, 21.303], [5.024, 3.191, 21.205], [6.9, 5.497, 25.412], [7.819, 7.935, 19.391], [9.477, 10.132, 18.337], [10.398, 6.748, 18.674], [4.978, 1.935, 19.6], [10.401, 5.496, 25.414], [1.77, 8.16, 21.238], [3.399, 5.497, 25.414], [8.879, 8.261, 16.914], [3.103, 9.876, 16.398], [8.693, 2.968, 17.689], [1.525, 1.598, 19.647], [3.669, 4.433, 15.905], [6.406, 2.801, 16.897], [8.942, 3.776, 15.184], [5.06, 5.266, 16.573], [1.428, 1.824, 15.741], [1.724, 6.315, 20.397], [4.949, 5.371, 11.852], [9.146, 6.534, 14.723], [1.933, 2.97, 11.501], [2.725, 7.116, 12.052], [1.323, 9.094, 19.576], [7.079, 10.711, 19.144], [2.745, 11.272, 15.396], [2.136, 4.683, 16.715], [10.673, 1.013, 16.606], [2.544, 5.585, 18.105], [6.414, 4.949, 15.505], [1.545, 3.036, 17.088], [10.032, 5.042, 14.674], [6.322, 9.142, 17.346], [7.691, 3.975, 16.414], [4.175, 1.406, 11.672], [7.841, 10.955, 20.829], [1.494, 3.772, 12.96], [8.092, 6.93, 16.037], [7.4, 4.968, 10.478], [10.552, 4.763, 13.027], [10.553, 5.597, 20.013], [6.798, 9.629, 21.505], [8.76, 1.86, 19.886], [6.118, 6.083, 10.801], [7.873, 9.268, 18.17]]}, "run_times": ["melt and quench of 2 cells with the learned potential PET-MAD, 64 runs (180 atoms): 3,212 to 9,440 s each on 4 vCPUs (AMD EPYC, Intel Xeon).", "r²SCAN relaxation, 128 runs (180 atoms): 86 to 940 s each on 16 vCPUs (AMD EPYC, Intel Xeon).", "HSE06 single point, 4 runs (180 atoms): 495 to 1,134 s each on 16 vCPUs (AMD EPYC)."]}